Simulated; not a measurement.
{"property": "formation energy and charge levels of a defect in a 2D semiconductor or insulator", "host": "monolayer ZrSe₂ (1T)", "formula": "ZrSe2", "defect": "Si on a site of Zr", "symbol": "Si_Zr", "series": ["Atoms on a site of Zr, in monolayer ZrSe₂, with what is put in changing", "Monolayers with Si on the site of a cation, with the host changing"], "method": "Plane-wave PAW DFT in our DFT code, on a free-standing monolayer that repeats only in its plane, with no symmetry and no vibrations. r²SCAN+rVV10 made 79 rough relaxations in a cell of 36 sites at one k-point, from different sites, remade bonds, random moves and net spins, and from the lowest neutral shapes among 120 relaxations in a learned potential. The search had no starts from the learned potential PET-MAD. In 3,051 other cases its starts gave a neutral form over 0.1 eV (4% of a typical gap) below the other first starts' in 1.0%, and such a form of another defect in 2.4%. That test covered only neutral states. r²SCAN+rVV10 relaxed the lowest few at each charge in the main cell of 108 sites at Γ, and HSE06, which has no dispersion here, relaxed the lowest few of those, and each charge's shape at the next. r²SCAN+rVV10 also tried HSE06's lowest. rev-vdW-DF2 relaxed only r²SCAN+rVV10's lowest, or failing that HSE06's. Each of these three functionals has its own lattice, which is held. Forces were brought under 0.025 eV/Å. The charges from −2 to +2 were tried. The screened hybrid is a single point on HSE06's structure. It is r²SCAN with a share of exact exchange that follows the sheet's calculated screening, from 7% at short range to 100% at long range. Spin–orbit coupling is only in the values that name it, which are single points with any moment along the normal. Each listed charge's lowest state in the main cell was tested by our DFT code's search for lower electronic states. A charged cell is corrected to a lone defect by our own form of the dielectric-slab correction (after Komsa and others, Phys. Rev. X 4, 031044), with r²SCAN+rVV10's static polarisabilities and the far atoms' potentials.", "lab_check_and_known_error": "This kind missed its lab check for levels, sites and ionisation energies, and passed it for the type of doping. The levels were measured by tunnelling in Mo and W dichalcogenides on substrates, while these sheets are free, and are themselves uncertain by 0.1 to 0.35 eV. With spin–orbit shifts added, HSE06's one-electron levels missed 21 measured depths by 0.30 eV on average (14% of the gap, against a mark of 10%), mostly by being shallower, and ordered 87% of clearly different pairs rightly. Its charge transition levels missed 12 by 0.29 eV (15%), the screened hybrid's by 0.27 (14%), and both ordered only 55% rightly. HSE06 had the measured type of doping in 24 of 26 cases, and the site, shape or spin in 10 of 14, some of them measured on thicker crystals, and two hosts' ionisation energies missed by 3% on average. Before doubtful measurements were set aside those were 25 of 29, 10 of 15 and, for three hosts, 6%. No formation energy was checked against a measurement. In r²SCAN+rVV10, and mostly in Mo and W dichalcogenides, a cell about twice as large moved formation energies and levels by 0.02 eV on average (under 1% of the mean energy or gap), though a shallow carrier's can move by 0.2. In that functional VASP repeated 49 formation energies to 0.02 eV on average (0.7% of their mean size), and 99 levels to under 0.01 eV (0.3% of the gap). In 59 cases from across this kind, a search with three times the starts found an HSE06 state that was over 0.1 eV lower (4% of a typical gap) at 10 of 195 charges, by up to 0.85 eV, though at none in a Mo or W dichalcogenide.", "definitions": "A defect counts as named while its guests stay near their sites and no other atom leaves its own by most of a bond. Other defects of the same atoms, such as swaps, weren't searched in full. Charge transition levels are thermodynamic, between the lowest shapes and spins found at each charge, and include the weakly screened energy of charging a sheet in vacuum. Of the band gaps, only the screened hybrid's and G₀W₀'s have that energy too, so a level just beyond another method's edge (a negative depth) can be inside a free sheet's gap. The screened hybrid's depths can be a few tenths of an eV too large, as its gap is mostly wider than G₀W₀'s and lacks spin–orbit coupling. A substrate or a dielectric would narrow the gap, and make donors and acceptors shallower. A carrier spreads over the cell if its mean weight on the outer half of the atoms is over 60% of that on all. A charge that is only such a carrier isn't counted, and a method that doesn't hold a charge has no value for its levels. A defect that is positive at mid-gap acts as a donor, and one that is negative as an acceptor, while a neutral one may still be a deep trap. There two charges are given where a level lies within 0.1 eV, and a neutral defect's spread carrier counts as given up. The screening length is 2π times the in-plane polarisability. One-electron levels are Kohn–Sham eigenvalues above that method's valence band, aligned by the far atoms with no charge correction. They're among the ten bands on either side of the last filled one, less those that spread over the cell. Without spin or spin–orbit coupling each holds two electrons. HSE06's solid reservoirs have r²SCAN+rVV10's cells, which are scaled to its own minimum unless they hold layers, chains or molecules. In a limit that is rich in one of the host's elements, the monolayer sets the other's, and no further compound is considered. A method in which the monolayer is unstable against its elements has no such limits. Heights count from the bent sheet, and nearest atoms are in Å from the defect's middle, with z along the normal. Moments are Hirshfeld's. A small v is a vacancy.", "notes": ["In HSE06 the level to the charge +1 lies well inside the valence band, and isn't listed.", "In HSE06 and the screened hybrid the charge -1 is stable over less than 0.15 eV, which is within the method's error."], "host_values": {"lattice_constants_Å": {"HSE06": [3.792], "r²SCAN+rVV10": [3.793], "rev-vdW-DF2": [3.777]}, "bonds_in_HSE06_Å": {"Zr–Se": [2.69]}, "band_gap_eV": {"HSE06": 1.21, "screened hybrid": 1.82, "r²SCAN+rVV10": 0.84, "rev-vdW-DF2": 0.46, "r²SCAN+rVV10 with spin–orbit coupling": 0.69, "G₀W₀ from r²SCAN, on HSE06's structure": 1.74}, "valence_band_from_the_vacuum_eV": {"HSE06": -6.18, "screened hybrid": -6.5, "r²SCAN+rVV10": -5.99, "rev-vdW-DF2": -5.76, "r²SCAN+rVV10 with spin–orbit coupling": -5.83}, "static_screening_length_in_r²SCAN+rVV10_Å": 169.1, "carriers_trapped_by_the_perfect_sheet": {"about": "In the same cells and methods, the sheet with no defect was searched for a pair of holes or of electrons that traps itself, from joined atoms and broken bonds, and in HSE06 for a single carrier, from a few distortions. A positive depth means that they are lower trapped than in the band, and a negative one that the state is metastable. No barrier to trapping was calculated, and none of this was checked against a measurement.", "states": [{"carriers": "two holes", "structure_in_HSE06": "Of the host's atoms, these have drawn together: Se–Se from 3.79 to 2.39 Å. Of the host's atoms, these have drawn apart: Se–Zr from 2.69 to 3.69 Å (×2). The sheet bends by 0.3 Å across the cell.", "transition": "(+2/0)", "above_the_valence_band_eV": {"HSE06": -0.48, "screened hybrid": -0.25, "r²SCAN+rVV10": -0.73}}]}, "formation_energy_eV_per_formula_unit": {"HSE06": -4.71, "r²SCAN+rVV10": -4.49, "rev-vdW-DF2": -3.9}}, "formation_energy_when_neutral_eV": {"from diamond-structure Si and hcp Zr": {"HSE06": 4.12, "r²SCAN+rVV10": 4.14, "rev-vdW-DF2": 3.64}, "on the two limits": "They are lower bounds, since a guest's own compounds with the host's elements may form first, which can raise them by several eV.", "Zr-rich, with Si from diamond-structure Si": {"HSE06": 4.12, "r²SCAN+rVV10": 4.14, "rev-vdW-DF2": 3.64}, "Se-rich, with Si from diamond-structure Si": {"HSE06": -0.59, "r²SCAN+rVV10": -0.35, "rev-vdW-DF2": -0.25}}, "charge_with_the_Fermi_level_at_mid_gap": {"HSE06": "0", "screened hybrid": "0", "r²SCAN+rVV10": "0", "rev-vdW-DF2": "0"}, "charges_stable_within_the_gap": {"HSE06": [0, -1], "screened hybrid": [2, 0, -1, -2]}, "charge_transition_levels": [{"transition": "(+2/0)", "caution": "Some of these results are doubtful; see the notes after them.", "from_the_vacuum_eV": {"HSE06": -6.22, "screened hybrid": -6.32, "r²SCAN+rVV10": -6.31, "rev-vdW-DF2": -6.25, "r²SCAN+rVV10 with spin–orbit coupling": -6.31}, "above_the_valence_band_eV": {"HSE06": -0.05, "screened hybrid": 0.17, "r²SCAN+rVV10": -0.32, "rev-vdW-DF2": -0.49, "r²SCAN+rVV10 with spin–orbit coupling": -0.47}, "below_the_conduction_band_eV": {"HSE06": 1.25, "screened hybrid": 1.65, "r²SCAN+rVV10": 1.16, "rev-vdW-DF2": 0.94, "r²SCAN+rVV10 with spin–orbit coupling": 1.16}, "notes_on_the_results": {"caution": ["In the screened hybrid the two carriers come together (negative U), as no stable state was found at the charge +1."]}}, {"transition": "(0/-1)", "from_the_vacuum_eV": {"HSE06": -4.99, "screened hybrid": -5.04, "r²SCAN+rVV10": -5.11, "rev-vdW-DF2": -5.17, "r²SCAN+rVV10 with spin–orbit coupling": -5.11}, "above_the_valence_band_eV": {"HSE06": 1.18, "screened hybrid": 1.46, "r²SCAN+rVV10": 0.88, "rev-vdW-DF2": 0.59, "r²SCAN+rVV10 with spin–orbit coupling": 0.72}, "below_the_conduction_band_eV": {"HSE06": 0.02, "screened hybrid": 0.36, "r²SCAN+rVV10": -0.03, "rev-vdW-DF2": -0.13, "r²SCAN+rVV10 with spin–orbit coupling": -0.03}}, {"transition": "(-1/-2)", "from_the_vacuum_eV": {"HSE06": -4.91, "screened hybrid": -4.94, "r²SCAN+rVV10": -4.97, "rev-vdW-DF2": -5.12, "r²SCAN+rVV10 with spin–orbit coupling": -4.97}, "above_the_valence_band_eV": {"HSE06": 1.27, "screened hybrid": 1.56, "r²SCAN+rVV10": 1.01, "rev-vdW-DF2": 0.64, "r²SCAN+rVV10 with spin–orbit coupling": 0.86}, "below_the_conduction_band_eV": {"HSE06": -0.06, "screened hybrid": 0.26, "r²SCAN+rVV10": -0.17, "rev-vdW-DF2": -0.19, "r²SCAN+rVV10 with spin–orbit coupling": -0.17}}], "agreement_of_the_methods": "HSE06, r²SCAN+rVV10 and rev-vdW-DF2 agree on the sign of the formation energy from the elements, and span 0.50 eV, or 12% of the largest. HSE06, screened hybrid, r²SCAN+rVV10 and rev-vdW-DF2 agree on its charge at mid-gap. From the vacuum, the 4 functionals' (+2/0) levels span 0.10 eV, or 8% of HSE06's gap. From the vacuum, the 4 functionals' (0/-1) levels span 0.18 eV, or 15% of HSE06's gap. From the vacuum, the 4 functionals' (-1/-2) levels span 0.21 eV, or 17% of HSE06's gap.", "states": [{"charge": 2, "method": "HSE06", "net_spin_μB": 0, "structure": "One Si lies 0.13 Å along the normal and 0.78 Å sideways from a site of Zr, with 4 Se at 2.29 Å and 1 Zr at 3.22 Å. From it, that site's other neighbours are 2 Se at 3.71 and 4.16 Å. Of the host's atoms, these have drawn together: Se–Se from 3.79 to 2.38 Å. Of the host's atoms, these have drawn apart: Se–Zr from 2.69 to 3.31 Å. The sheet bends by 0.4 Å across the cell.", "Bader_charges_e": ["Si +2.19"], "one_electron_levels_in_the_gap_eV": {"HSE06": [], "r²SCAN+rVV10 with spin–orbit coupling": []}, "charge_correction_eV": 1.61, "nearest_atoms": ["Si 0.00 0.00 -0.12", "Se -1.08 -1.67 1.03", "Se 2.00 0.09 -1.22", "Se 0.17 1.58 1.52", "Se -1.53 0.53 -1.74", "Se 2.34 -1.88 2.07", "Zr -1.66 2.75 -0.15", "Zr 2.24 2.65 -0.02", "Se 0.79 -3.81 -1.60", "Zr -3.51 -0.68 -0.15", "Zr 4.08 -0.82 0.53", "Zr 2.31 -3.97 0.65", "Zr -1.56 -4.16 -0.07", "Se 0.36 3.67 -1.65", "Se -3.45 1.48 1.42"], "next_states_found": [{"higher_by_eV": {"HSE06": 0.02}, "net_spin_μB": 0, "structure": "One Se lies 1.16 Å inwards and 0.64 Å sideways from a site of Se, with 1 Si at 2.36 Å, 1 Se at 2.38 Å and 2 Zr at 2.86 and 2.99 Å. One Si lies 0.67 Å along the normal and 0.75 Å sideways from a site of Zr, with 4 Se at 2.26 (×3) and 2.36 Å and 2 Zr at 3.35 Å. From it, that site's other neighbours are 2 Se at 3.33 and 4.11 Å. Those two sites are 2.69 Å apart. The sheet bends by 0.4 Å across the cell."}, {"higher_by_eV": {"HSE06": 0.06}, "net_spin_μB": 0, "structure": "One Si lies 0.71 Å along the normal and 0.46 Å sideways from a site of Zr, with 4 Se at 2.27 and 2.30 (×3) Å. From it, that site's other neighbours are 2 Se at 3.73 and 4.12 Å. Of the host's atoms, these have drawn together: Se–Se from 3.79 to 2.38 Å. Of the host's atoms, these have drawn apart: Se–Zr from 2.69 to 3.49 Å. The sheet bends by 0.4 Å across the cell."}]}, {"charge": 0, "method": "HSE06", "net_spin_μB": 0, "structure": "One Si lies 0.76 Å along the normal and 0.37 Å sideways from a site of Zr, with 4 Se at 2.29 (×2) and 2.33 (×2) Å. From it, that site's other neighbours are 2 Se at 3.63 Å. The sheet bends by 0.2 Å across the cell.", "Bader_charges_e": ["Si +2.15"], "one_electron_levels_in_the_gap_eV": {"HSE06": [], "r²SCAN+rVV10 with spin–orbit coupling": []}, "nearest_atoms": ["Si 0.00 0.00 0.65", "Se 1.16 0.67 -1.24", "Se -1.98 -1.14 1.08", "Se 1.57 -1.34 1.64", "Se -0.38 2.03 1.64", "Se -0.18 -2.58 -1.90", "Se -2.32 1.14 -1.90", "Zr 3.52 -0.22 0.01", "Zr 1.57 3.15 0.01", "Zr -4.04 -0.07 -0.45", "Zr -2.08 -3.46 -0.45", "Zr -2.29 3.08 -0.24", "Zr 1.52 -3.53 -0.24", "Se 3.45 1.99 1.56"], "next_states_found": [{"higher_by_eV": {"HSE06": 0.2}, "net_spin_μB": 0, "structure": "One Si lies on a site of Zr, with 6 Se at 2.48 Å."}, {"higher_by_eV": {"HSE06": 1.37}, "net_spin_μB": 2, "structure": "One Si lies 0.08 Å along the normal and 0.79 Å sideways from a site of Zr, with 4 Se at 2.28 (×3) and 2.30 Å and 1 Zr at 3.24 Å. From it, that site's other neighbours are 2 Se at 3.65 and 3.70 Å. The sheet bends by 0.2 Å across the cell."}]}, {"charge": -1, "method": "HSE06", "net_spin_μB": 1, "structure": "One Si lies on a site of Zr, with 6 Se at 2.52 (×5) and 2.53 Å.", "largest_moments_μB": ["Si 0.11", "Zr 0.07", "Zr 0.07", "Zr 0.07", "Zr 0.07", "Zr 0.07", "Zr 0.07"], "Bader_charges_e": ["Si +1.51"], "one_electron_levels_in_the_gap_eV": {"HSE06": ["0.68: up, filled, 50% on Zr, 39% on Se, 10% on Si", "1.02: down, empty, 54% on Zr, 38% on Se, 9% on Si"], "r²SCAN+rVV10 with spin–orbit coupling": ["0.35: filled", "0.52: empty"]}, "charge_correction_eV": 0.42, "nearest_atoms": ["Si 0.00 0.00 -0.01", "Se 0.00 -2.05 -1.46", "Se 1.77 1.03 -1.46", "Se 1.77 -1.02 1.46", "Se -1.78 -1.02 1.46", "Se 0.00 2.06 1.46", "Se -1.78 1.03 -1.46", "Zr 1.88 -3.26 0.00", "Zr 3.76 0.01 0.00", "Zr -1.89 -3.25 0.01", "Zr -1.89 3.27 0.00", "Zr 1.88 3.27 0.00", "Zr -3.77 0.01 0.00"]}, {"charge": -2, "method": "HSE06", "net_spin_μB": 0, "structure": "One Si lies on a site of Zr, with 6 Se at 2.57 (×4) and 2.58 (×2) Å.", "Bader_charges_e": ["Si +1.19"], "one_electron_levels_in_the_gap_eV": {"HSE06": ["0.67: filled, 47% on Zr, 40% on Se, 13% on Si"], "r²SCAN+rVV10 with spin–orbit coupling": ["0.39 (×2): filled"]}, "charge_correction_eV": 1.65, "nearest_atoms": ["Si 0.00 0.00 0.00", "Se -0.01 -2.11 -1.47", "Se 1.82 -1.05 1.47", "Se -1.83 1.06 -1.46", "Se 1.82 1.07 -1.47", "Se 0.00 2.12 1.47", "Se -1.84 -1.05 1.47", "Zr 1.87 -3.24 0.00", "Zr 3.75 0.01 0.00", "Zr -1.89 -3.24 0.01", "Zr -1.88 3.26 0.01", "Zr 1.87 3.26 0.00", "Zr -3.76 0.01 0.01"]}], "lowest_neutral_shapes_of_the_search": [{"method": "r²SCAN+rVV10, roughly, in the small cell", "above_the_lowest_eV": 0.0, "net_spin_μB": 0, "structure": "One Si lies 0.79 Å along the normal and 0.39 Å sideways from a site of Zr, with 4 Se at 2.29 (×2) and 2.34 (×2) Å. From it, that site's other neighbours are 2 Se at 3.62 Å."}, {"method": "r²SCAN+rVV10, roughly, in the small cell", "above_the_lowest_eV": 0.14, "net_spin_μB": 0, "structure": "One Si lies on a site of Zr, with 6 Se at 2.49 (×4), 2.51 and 2.53 Å."}, {"method": "r²SCAN+rVV10, roughly, in the small cell", "above_the_lowest_eV": 0.14, "net_spin_μB": 0, "structure": "One Si lies 0.31 Å along the normal and 0.30 Å sideways from a site of Zr, with 5 Se at 2.33, 2.45 (×2) and 2.48 (×2) Å. From it, that site's other neighbours are 1 Se at 3.34 Å."}, {"method": "r²SCAN+rVV10, roughly, in the small cell", "above_the_lowest_eV": 0.21, "net_spin_μB": 0, "structure": "One Si lies 0.71 Å sideways from a site of Zr, with 4 Se at 2.30 (×2) and 2.33 (×2) Å and 1 Zr at 3.26 Å. From it, that site's other neighbours are 2 Se at 3.49 and 3.51 Å."}], "run_times": ["r²SCAN+rVV10 single point in our DFT code (36 atoms): 15 s on 4 vCPUs (AMD EPYC).", "r²SCAN+rVV10 rough relaxations of the search, up to eight in turn, in our DFT code, 16 runs (36 atoms): 45 to 827 s each on 4 vCPUs (AMD EPYC 9755).", "relaxations with a learned potential, and not DFT (36 atoms): 5 s on one shared H100.", "r²SCAN+rVV10 single point in our DFT code, 6 runs (108 atoms): 42 to 179 s each on 16 vCPUs (AMD EPYC, AMD EPYC 9755).", "r²SCAN+rVV10 relaxation in our DFT code, 12 runs (108 atoms): 160 to 1,061 s each on 16 vCPUs (AMD EPYC 9755).", "HSE06 single point in our DFT code (108 atoms): 16 s on one H200.", "HSE06 relaxation in our DFT code, 11 runs (108 atoms): 17 to 70 s each on one H100.", "HSE06 search for a lower electronic state in our DFT code, 6 runs (108 atoms): 46 to 59 s each on one H100.", "r²SCAN+rVV10 search for a lower electronic state in our DFT code, 5 runs (108 atoms): 414 to 536 s each on 16 vCPUs (AMD EPYC 9755, Intel Xeon 6975P-C).", "screened hybrid single point in our DFT code (108 atoms): 32 s on one H200.", "screened hybrid single point with a search for a lower electronic state in our DFT code, 5 runs (108 atoms): 60 to 180 s each on one H100.", "rev-vdW-DF2 single point in our DFT code (108 atoms): 57 s on 16 vCPUs (AMD EPYC).", "rev-vdW-DF2 relaxation with a search for a lower electronic state in our DFT code, 5 runs (108 atoms): 139 to 379 s each on 16 vCPUs (AMD EPYC 9755, Intel Xeon 6975P-C).", "r²SCAN+rVV10 spin–orbit single point in our DFT code (108 atoms): 15 s on one H200.", "r²SCAN+rVV10 spin–orbit single point with a search for a lower electronic state in our DFT code, 4 runs (108 atoms): 23 to 42 s each on one H100."]}